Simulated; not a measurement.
{"step": "MoO2(C2H5)Cl* + H* → MoO2Cl* + C2H6*", "face": "Mo(110)", "about": "Part of a network of reactions for the thermal atomic layer deposition of Mo on itself. The slab was cut from the crystal at rev-vdW-DF2's lattice (a = 3.149 Å), and is 6.7 Å thick, with its lowest 50% of atoms held. In rev-vdW-DF2's tests of this slab with Cl, CO and an adatom, a finer k-mesh than the energies' moved an energy of adsorption by up to 0.03 eV (1.5%), a wider cell (where the site was the same) by 0.02 eV (0.8%), and more held layers by 0.02 eV (0.9%), where the percentages are of those energies' mean size. ", "method": "Plane-wave PAW DFT in our DFT code. rev-vdW-DF2 made the structures and vibrations, from starts that learned potentials proposed, and r²SCAN+rVV10, optB88-vdW and RPBE are single points on those structures. optB88-vdW is close kin to rev-vdW-DF2, so their agreement shows little, and RPBE has no dispersion, so it binds large fragments too weakly. A star marks what is adsorbed. Each fragment is alone in its cell on a clean face, where a film that grows is crowded and rough. Energies are electronic, with no zero-point energy unless they say so. The slab is Mo64, with its lowest 32 atoms held, in a cell of 1.12 nm² by 25 Å, with a dipole correction. Its k-mesh is 2×2 shifted for structures and 3×3 for energies, which are extrapolated from a Gaussian smearing of 0.2 eV. Each energy had a search for lower electronic states. rev-vdW-DF2's also tested for a magnet, and the other methods have spin only where it found one. Wavenumbers are with the slab held still, so by the reduced mass the stretch of a bond to one of its atoms is too low, by up to about half where that atom is much the lighter. Reactants and products are each at their lowest found, and apart, from runs that aren't among those timed here. Atoms count as bonded within 1.22 times the sum of their covalent radii plus 0.1 Å, and hollows of different stacking aren't told apart.", "search": "The learned potential PET-MAD began 36 scans and 80 guesses with the bonds half made, and refined the lowest, which it also tried at 24 other places. Another learned potential climbed from 32 copies of the lowest tops. DFT tried 2 of the lowest paths, and a lower one may exist. Moves between sites and conformers are taken to be faster than the step. One calculator jumped between all these structures, which is the likely cause of any warning on its trajectory's energy.", "known_errors": ["Against 15 barriers of small molecules on Ru, Rh, Ir and NiAl, derived from measurements (three are those of functionals that match molecular beams, one of them RPBE), the mean absolute error was 0.41 eV (46% of the mean size) in rev-vdW-DF2, 0.50 (55%) in r²SCAN+rVV10, 0.35 (39%) in optB88-vdW and 0.16 (18%) in RPBE. On average rev-vdW-DF2 put the 7 from the gas 0.56 eV (77%) too low, the 5 splittings on the surface 0.29 eV (31%) too low and the 3 recombinations 0.28 eV (22%) too high. In rev-vdW-DF2, 29 differences between them of over 0.2 eV (0.87 on average) were 58% off, and 86% had the right sign. So rev-vdW-DF2 missed our pass mark (0.2 eV and 25%, with differences under 50% off and 85% right in sign). RPBE met it. Trends between faces are barely tested. No measured case had a halogen, a precursor or a large ligand, or was on Mo or a silicide.", "In all 26 whole reactions that were checked against tabulated enthalpies (of metal halides, carbonyls and RuO₄), all four methods put the way from the gaseous precursor to the film too far uphill, by a mean 1.6 to 1.9 eV a molecule (47% to 57% of the mean size). Their spread doesn't show this error, and how it's shared among the steps is unknown.", "A random 162 steps were searched again on PET-MAD alone, about three times as hard and from another seed. In rev-vdW-DF2 its top was over 0.1 eV lower (about 14% of a typical barrier) in 24, and that much higher in 11. Only 10 of the lower ones were converged saddles that lead to the products, and those were at most 0.5 eV lower.", "As a test of the program alone, VASP made r²SCAN+rVV10 single points on the same structures for 1099 steps of smaller fragments without spin. Its barriers differed from our DFT code's by a mean 0.004 eV (0.6% of their mean size), and by at most 0.03."], "outcome": "The top is a saddle that was converged on DFT's forces, with a negative curvature along its mode. DFT relaxations from its two sides gave the structures before and after it. Those could stop at 0.05 eV/Å, so either may be a shelf and no true minimum.", "top_above_the_reactants_eV": {"r²SCAN+rVV10": 1.38, "optB88-vdW": 1.13, "RPBE": 0.78}, "reaction_energy_eV": {"rev-vdW-DF2": 0.41, "r²SCAN+rVV10": 0.54, "optB88-vdW": 0.28, "RPBE": -0.09, "range": "0.63 eV, 191% of their mean size (0.26 eV without RPBE)", "signs": "differ, but only by RPBE's"}, "rates": {"about": "By transition-state theory, at kT/h over the highest in free energy of the top and the two sides, with no tunnelling, diffusion or count of equivalent paths. Where two fragments meet, a constant is per site, and is to be multiplied by both coverages. The adsorbate's atoms vibrate harmonically on a rigid slab, with imaginary modes and those under 50 cm⁻¹ raised to that, which understates the entropy of what is loosely bound.", "°C": [200, 300, 400], "forward": {"rev-vdW-DF2_zero_point_change_to_the_top_eV": 0.04, "rev-vdW-DF2_prefactor_over_the_top_at_300_°C_per_s": "3.4e+13", "log10_rate_constant_per_s": {"rev-vdW-DF2": [0.2, 2.6, 4.2], "r²SCAN+rVV10": [-1.7, 1.1, 3.0], "optB88-vdW": [1.0, 3.2, 4.8], "RPBE": [4.7, 6.3, 7.4], "range": [6.4, 5.2, 4.4], "range_without_RPBE": [2.7, 2.1, 1.8]}}, "backward": {"rev-vdW-DF2_zero_point_change_to_the_top_eV": -0.1, "rev-vdW-DF2_prefactor_over_the_top_at_300_°C_per_s": "1.8e+11", "log10_rate_constant_per_s": {"rev-vdW-DF2": [3.9, 5.1, 6.1], "r²SCAN+rVV10": [3.3, 4.7, 5.7], "optB88-vdW": [3.2, 4.6, 5.6], "RPBE": [3.1, 4.5, 5.5], "range": [0.8, 0.6, 0.6], "range_without_RPBE": [0.7, 0.5, 0.5]}}}, "in_rev-vdW-DF2": {"apart": {"MoO2(C2H5)Cl*": "Mo to 4 Mo; C to 1 Mo; H to 1 Mo; Cl to 3 Mo; O to 3 Mo (×2)", "H*": "H to 3 Mo", "MoO2Cl*": "Mo to 4 Mo; Cl to 1 Mo; O to 3 Mo (×2)", "C2H6*": "no bond to the slab"}, "along_the_path": {"before": {"eV_against_the_top_on_the_structures_mesh": -0.36, "parting_Mo1–C2_Å": 2.15, "forming_C2–H12_Å": 2.25, "bonded": "Mo to 3 Mo; Cl to 2 Mo; O to 3 Mo; O to 1 Mo; H to 1 Mo"}, "top": {"eV_against_the_top_on_the_structures_mesh": 0.0, "parting_Mo1–C2_Å": 2.29, "forming_C2–H12_Å": 1.44, "bonded": "Mo to 3 Mo; Cl to 2 Mo; O to 3 Mo; O to 1 Mo"}, "after": {"eV_against_the_top_on_the_structures_mesh": -0.63, "parting_Mo1–C2_Å": 3.5, "forming_C2–H12_Å": 1.1, "bonded": "Mo to 4 Mo; Cl to 2 Mo; O to 3 Mo; O to 1 Mo"}}, "at_the_top": {"bonds_to_the_slab_Å": {"Mo1–Mo(s)": [2.44, 2.74, 2.91], "Cl9–Mo(s)": [2.59, 2.62], "O10–Mo(s)": [2.08, 2.12, 2.13], "O11–Mo(s)": [1.94]}, "own_bonds_Å": {"Mo1–C2": 2.29, "Mo1–C5": 2.62, "C2–C5": 1.52, "Mo1–Cl9": 2.67, "Mo1–O10": 2.46, "Mo1–O11": 1.9, "Mo1–H12": 1.78}, "bader_charge_e": -1.82, "bader_charges_e": {"Mo1": 1.06, "C2": -0.18, "C5": -0.01, "Cl9": -0.64, "O10": -1.11, "O11": -0.97}, "work_function_eV": {"clean": 4.84, "with_it": 3.98}, "d_band_centre_of_the_bonded_atoms_when_clean_eV": -0.21, "largest_move_of_a_slab_atom_Å": 0.34, "wavenumbers_cm-1": "684i 64 68 94 107 125 156 184 185 195 204 217 264 311 346 366 431 460 546 588 776 958 992 1005 1170 1206 1373 1399 1412 1453 1750 2706 2956 2976 3028 3047", "structure_Å": "Mo1 0.00 0.00 2.11; C2 -1.60 -0.56 3.65; H3 -2.54 -0.01 3.82; H4 -1.81 -1.63 3.63; C5 -0.54 -0.16 4.66; H6 -0.58 -0.81 5.55; H7 0.52 -0.29 4.30; H8 -0.63 0.89 4.97; Cl9 0.51 -2.62 2.25; O10 2.28 0.45 1.30; O11 0.11 1.89 2.19; H12 -1.76 -0.28 2.25; Mo(s) -1.79 -0.38 0.07; Mo(s) 0.94 -0.41 -0.10; Mo(s) -0.11 2.28 0.30; Mo(s) -0.92 -2.94 0.07; Mo(s) 1.84 -3.02 0.06; Mo(s) 3.67 -0.46 0.05; Mo(s) 2.68 2.14 0.07"}}, "notes": ["Past the top further bonds part, to give MoOCl* + C2H6* + O*, so the path doesn't end at the equation's products, and any backward rate follows only from detailed balance."], "run_times": ["a search for a fragment's poses with the learned potential PET-MAD (75 atoms): 904 s on 16 vCPUs (Intel Xeon).", "a search for a step's saddles with the learned potential PET-MAD (76 atoms): 3,667 s on 16 vCPUs (Intel Xeon).", "rev-vdW-DF2 search for a saddle and its ends in our DFT code, with the learned potential PET-MAD choosing the steps, 2 runs (76 atoms): 613 to 1,267 s each on 16 vCPUs (AMD EPYC).", "rev-vdW-DF2 relaxation of a slab in our DFT code (64 atoms): 29 s on 16 vCPUs (AMD EPYC).", "rev-vdW-DF2 single point on a slab in our DFT code, with a search for lower electronic states, 3 runs (64 to 76 atoms): 20 to 302 s each on 16 vCPUs (AMD EPYC).", "r²SCAN+rVV10 single point on a slab in our DFT code, with a search for lower electronic states, 2 runs (64 to 76 atoms): 166 to 246 s each on 16 vCPUs (AMD EPYC, Intel Xeon).", "optB88-vdW single point on a slab in our DFT code, with a search for lower electronic states, 2 runs (64 to 76 atoms): 41 to 61 s each on 16 vCPUs (AMD EPYC).", "RPBE single point on a slab in our DFT code, with a search for lower electronic states, 2 runs (64 to 76 atoms): 45 to 87 s each on 16 vCPUs (AMD EPYC, Intel Xeon).", "searches for saddles and their ends with a learned potential, and not DFT (76 atoms): 17 s on one shared H100.", "rev-vdW-DF2 relaxation of a held top in our DFT code, with the learned potential PET-MAD choosing the steps (76 atoms): 203 s on 16 vCPUs (Intel Xeon).", "rev-vdW-DF2 force constants of an adsorbate by finite differences in our DFT code, 2 runs (76 atoms): 600 to 1,191 s each on 16 vCPUs (AMD EPYC, Intel Xeon)."]}